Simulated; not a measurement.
{"formula": "Mg3CuAg2", "space_group": "P4/mmm", "property": "optical response and colour of a metal", "method": {"name": "r²SCAN", "program": "dft", "known_error": "In our tests on 21 metals, its reflectance near 633 nm missed the measured one by 4 percentage points in the median, but by 19 to 28 in copper, TiN and AuAl₂, and in an earlier test by 38 in VN."}, "notes": ["The spectrum is that of independent particles, without local fields or spin–orbit coupling. The free electrons' damping isn't calculated, but taken as 0.1 eV. The transitions between bands are smeared by 0.1 eV, and their lifetimes, which would smooth peaks and dips, are left out.", "A reflectance is a flat surface's at normal incidence, and the colour is that of its mirror reflection in daylight. They and ε are means over polarisations. The film is free-standing and has that mean ε, and the sunlight is AM1.5G. The sphere is far smaller than the wavelength, and a value for a range is a mean over photon energy. The dip is the lowest clear local minimum from 390 to 750 nm, and its place is only rough.", "r²SCAN puts the filled d bands of Ag too high, so any transitions from them begin too low, in a true metal by some tenths of an eV.", "The lowest plasmon is taken as the first energy at which ε₁ rises through zero with an ε₂ under 2, or under 5 if that zero is sharp. The strongest peak of energy loss can lie far higher. Over 8 eV ε₁ often grazes zero, so the plasmon can be many eV wide, and another zero could have counted. Its energy hasn't been tested against measurement."], "structure": {"cell": {"a": 3.225, "c": 9.858}, "sites": [["Mg", "1a", 0, 0, 0], ["Mg", "2g", 0, 0, 0.347], ["Cu", "1d", 0.5, 0.5, 0.5], ["Ag", "2h", 0.5, 0.5, 0.1743]], "relaxed_in": "r²SCAN", "starting_structure": "a calculated one from the Alexandria database"}, "values": {"unscreened_plasma_energy_of_free_electrons_eV": 8.34, "least_unscreened_plasma_energy_over_polarisations_eV": 8.17, "polarisation_of_plasmon_and_onset": "none, as they are those of the mean ε", "lowest_plasmon_eV": 9.01, "interband_onset_eV": null, "reflectance_percent": {"450 nm": 82, "550 nm": 81, "633 nm": 69, "650 nm": 68}, "permittivity_at_633_nm": {"ε1": -14, "ε2": 23}, "dip_in_reflectance": {"wavelength_nm": 670, "reflectance_percent": 67}, "interband_ε2": {"0.5 eV": 27, "0.75 eV": 24, "1 eV": 10, "1.25 eV": 9.2, "1.5 eV": 12, "2 eV": 22, "3 eV": 3.8, "5 eV": 2.5}, "plasmonic_quality_−ε1/ε2_at_633_nm": 0.62, "colour_CIELAB": {"L*": 91, "a*": -5, "b*": -2, "C*": 5}, "sunlight_absorbed_by_an_opaque_piece_percent": 18, "daylight_through_a_10_nm_film_percent": 20, "width_of_hyperbolic_range_eV": 0.0, "absorption_of_a_small_sphere_in_water_um2_per_um3": {"400 to 700 nm": 11, "700 to 1350 nm": 3.1}, "mean_interband_ε2_from_800_to_2500_nm": 15}, "ground_state": {"method": "r²SCAN", "program": "dft", "energy_above_hull_meV_per_atom": 21, "magnetic_order": "none"}, "notes_on_the_results": {"notes": ["The free electrons' plasma energy is 8.34 eV (8.4 across c and 8.2 along c). With the transitions between bands, the lowest plasmon lies at 9.01 eV, where the mean ε₁ rises through zero and ε₂, with the free electrons' part, is 1.2.", "Up to 8 eV, the mean ε₂ of the transitions between bands has local peaks of 22 at 2.0 eV and 4.1 at 4.2 eV. It is already over 1 at 0.3 eV, the lowest energy that is looked at, so no onset is given. A clear window, in which it stays under 1 just above the plasmon, is looked for only where the plasmon lies under 5 eV.", "At 633 nm, depending on the polarisation, it reflects 71% across c and 67% along c, a contrast of 3 points by the unrounded values.", "Between 0.5 and 5 eV, a small sphere of it in water absorbs with its most prominent peak at 1.80 eV, where its cross-section for each volume is 8.6 μm² per μm³ and ε is −12 + 17i for the polarisation that absorbs most. By 5 eV that cross-section has risen further, to 191. The sphere's plasmon needs ε₁ near −3.5 and a small ε₂."]}, "run_times": {"this_property": ["r²SCAN single point with independent-particle optics (6 atoms, 588 k-points, 147-point k-mesh for the optics, 76 bands, k·p interpolation between the k-points): 56 s on 4 vCPUs (AMD EPYC)."]}}